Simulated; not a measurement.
{"formula": "ScSnTaO6", "space_group": "P4_2nm", "property": "phonon spectrum", "method": {"name": "harmonic phonons by finite displacements in r²SCAN", "program": "The DFT code for the forces and phonopy 4.13 for the interpolation, with our own scripts for the force constants and sums", "known_error": "In our tests of r²SCAN on insulators without moments, the highest optical frequency at Γ, without any longitudinal shift, was typically 1.3% from the measured one (91 crystals) and the entropy at 298 K 1.2% (62), with nine in ten within about 6 and 4%, but one soft polar mode was 30% too low."}, "notes": ["The force constants are from frozen waves at 8 distinct wavevectors, on a superlattice that is at least 13 Å across.", "The LO–TO splitting is from Born charges and ε∞ found by perturbation theory with r²SCAN.", "The sums over the modes are given whether or not the crystal survives to each temperature, and leave out anharmonicity and thermal expansion.", "An instability between the calculated wavevectors could be missed, as could a weak one to a uniform strain.", "The Debye temperature is that of a Debye spectrum with the same mean frequency, and can lie far from the usual one, which rests on the sound waves.", "The dispersion's lines are in the reciprocal axes of the conventional cell, and run from Γ up to the wave that doubles the primitive cell. A point with * is interpolated, which is least sure for the lowest branches, and can make a real mode imaginary. At ζ = 0 the longitudinal modes have their shift for that direction.", "The values leave out spin–orbit coupling.", "The remaining notes are on the crystal's structure and ground state.", "In a wide-gap oxide of Ti, V, Nb, Ta, Mo or W, the gap in r²SCAN is typically 0 to 15% below the measured edge of absorption, by our tests."], "structure": {"cell": {"a": 4.769, "c": 9.457}, "sites": [["Sc", "2a", 0, 0, 0], ["Sn", "2a", 0, 0, 0.3318], ["Ta", "2a", 0, 0, 0.6678], ["O", "4c", 0.1896, 0.1896, 0.5038], ["O", "4c", 0.1945, 0.1945, 0.8228], ["O", "4c", 0.2036, 0.2036, 0.1693]], "relaxed_in": "r²SCAN", "starting_structure": "a calculated one from the Alexandria database"}, "values": {"has_imaginary_modes": false, "highest_frequency_cm-1": 823, "optical_frequencies_at_gamma_cm-1": [80, 80, 130, 130, 130, 135, 200, 202, 202, 223, 229, 229, 230, 246, 246, 257, 277, 277, 293, 293, 304, 304, 321, 325, 334, 342, 382, 409, 412, 412, 440, 440, 462, 466, 466, 482, 482, 508, 523, 523, 546, 549, 615, 615, 624, 625, 666, 676, 701, 798, 823], "frequencies_at_zone_boundary_cm-1": {"Z": [57, 57, 62, 62, 129, 129, 131, 131, 154, 154, 190, 190, 208, 208, 229, 229, 261, 261, 276, 276, 283, 283, 295, 295, 299, 299, 342, 342, 399, 399, 414, 414, 435, 435, 465, 465, 482, 482, 482, 482, 525, 525, 546, 546, 616, 616, 624, 624, 659, 659, 716, 716, 814, 814], "M": [71, 71, 78, 78, 107, 107, 111, 111, 169, 169, 218, 218, 235, 235, 244, 244, 249, 249, 267, 267, 301, 301, 312, 312, 312, 312, 338, 338, 365, 365, 403, 403, 431, 431, 447, 447, 455, 455, 481, 481, 504, 504, 511, 511, 527, 527, 617, 617, 687, 687, 743, 743, 805, 805], "A": [74, 74, 80, 80, 101, 101, 152, 154, 182, 182, 202, 208, 219, 219, 241, 246, 249, 249, 251, 251, 265, 270, 309, 315, 350, 352, 352, 352, 361, 361, 405, 420, 430, 430, 444, 449, 449, 472, 474, 474, 479, 497, 497, 526, 533, 533, 617, 617, 680, 691, 742, 748, 798, 809], "X": [98, 98, 124, 124, 129, 129, 145, 145, 159, 159, 184, 184, 218, 218, 239, 239, 246, 246, 264, 264, 290, 290, 305, 305, 321, 321, 351, 351, 377, 377, 398, 398, 418, 418, 439, 439, 475, 475, 500, 500, 508, 508, 558, 558, 608, 608, 633, 633, 658, 658, 731, 731, 814, 814], "R": [105, 105, 111, 111, 139, 139, 157, 157, 160, 160, 195, 195, 204, 204, 245, 245, 248, 248, 251, 251, 285, 285, 290, 290, 324, 324, 360, 360, 367, 367, 398, 398, 424, 424, 443, 443, 476, 476, 487, 487, 523, 523, 558, 558, 607, 607, 635, 635, 654, 654, 735, 735, 810, 810]}, "dispersion_cm-1": {"(ζ, 0, 0)": {"ζ = 0": [0, 0, 0, 80, 80, 130, 130, 130, 135, 200, 202, 204, 223, 229, 230, 244, 246, 257, 268, 277, 289, 293, 297, 304, 321, 325, 335, 342, 371, 382, 409, 412, 413, 440, 440, 462, 466, 467, 483, 508, 510, 523, 546, 549, 590, 615, 624, 625, 666, 676, 701, 774, 799, 823], "ζ = 1/4*": [61, 90, 93, 98, 103, 113, 137, 138, 159, 177, 185, 203, 208, 217, 232, 244, 256, 257, 273, 282, 285, 289, 297, 300, 311, 336, 343, 358, 362, 376, 395, 414, 417, 430, 436, 452, 468, 473, 495, 496, 508, 522, 544, 566, 588, 611, 625, 626, 671, 672, 702, 758, 804, 822], "ζ = 1/2": [98, 98, 124, 124, 129, 129, 145, 145, 159, 159, 184, 184, 218, 218, 239, 239, 246, 246, 264, 264, 290, 290, 305, 305, 321, 321, 351, 351, 377, 377, 398, 398, 418, 418, 439, 439, 475, 475, 500, 500, 508, 508, 558, 558, 608, 608, 633, 633, 658, 658, 731, 731, 814, 814]}, "(ζ, ζ, 0)": {"ζ = 0": [0, 0, 0, 80, 80, 130, 130, 130, 135, 200, 202, 204, 223, 229, 230, 244, 246, 257, 268, 277, 289, 293, 297, 304, 321, 325, 335, 342, 371, 382, 409, 412, 413, 440, 440, 462, 466, 467, 483, 508, 510, 523, 546, 549, 590, 615, 624, 625, 666, 676, 701, 774, 799, 823], "ζ = 1/4": [54, 78, 78, 116, 116, 126, 130, 150, 159, 175, 185, 196, 220, 223, 235, 241, 255, 261, 271, 272, 276, 283, 303, 304, 319, 334, 350, 355, 364, 372, 387, 412, 424, 426, 444, 445, 462, 474, 486, 497, 498, 523, 525, 548, 585, 600, 616, 631, 656, 688, 715, 754, 802, 818], "ζ = 1/2": [71, 71, 78, 78, 107, 107, 111, 111, 169, 169, 218, 218, 235, 235, 244, 244, 249, 249, 267, 267, 301, 301, 312, 312, 312, 312, 338, 338, 365, 365, 403, 403, 431, 431, 447, 447, 455, 455, 481, 481, 504, 504, 511, 511, 527, 527, 617, 617, 687, 687, 743, 743, 805, 805]}, "(0, 0, ζ)": {"ζ = 0": [0, 0, 0, 80, 80, 130, 130, 130, 135, 200, 202, 202, 223, 229, 229, 230, 246, 246, 263, 277, 277, 293, 293, 304, 304, 321, 325, 335, 382, 409, 412, 412, 440, 440, 462, 466, 466, 483, 483, 506, 523, 523, 538, 549, 615, 615, 624, 624, 659, 666, 701, 731, 801, 823], "ζ = 1/4*": [33, 33, 70, 75, 75, 129, 129, 137, 147, 179, 196, 196, 205, 229, 229, 244, 252, 254, 254, 276, 276, 294, 294, 302, 302, 309, 333, 340, 388, 407, 413, 413, 438, 438, 466, 466, 468, 482, 482, 498, 524, 524, 541, 549, 615, 615, 624, 624, 658, 663, 706, 726, 805, 821], "ζ = 1/2": [57, 57, 62, 62, 129, 129, 131, 131, 154, 154, 190, 190, 208, 208, 229, 229, 261, 261, 276, 276, 283, 283, 295, 295, 299, 299, 342, 342, 399, 399, 414, 414, 435, 435, 465, 465, 482, 482, 482, 482, 525, 525, 546, 546, 616, 616, 624, 624, 659, 659, 716, 716, 814, 814]}}, "density_of_states": {"bin_width_cm-1": 50, "percent_of_modes": [0, 5, 9, 8, 9, 12, 7, 7, 9, 9, 6, 3, 5, 4, 3, 0, 4]}, "mean_frequency_cm-1": 375, "mean_frequency_by_element_cm-1": {"Sc": 277, "Sn": 210, "Ta": 171, "O": 453}, "debye_temperature_of_the_mean_frequency_K": 719, "widest_gap_cm-1": 24, "branch_groups": [{"branches": 48, "range_cm-1": [0, 636], "kinetic_energy_percent": {"O": 63, "Sn": 12, "Sc": 12, "Ta": 12}}, {"branches": 2, "range_cm-1": [653, 691], "kinetic_energy_percent": {"O": 97}}, {"branches": 2, "range_cm-1": [699, 774], "kinetic_energy_percent": {"O": 94}}, {"branches": 2, "range_cm-1": [798, 823], "kinetic_energy_percent": {"O": 97}}], "zero_point_energy_meV_per_atom": 69.7, "vibrational_free_energy_meV_per_atom": {"50 K": 70, "100 K": 68, "200 K": 61, "298 K": 46, "600 K": -36, "1000 K": -198}, "vibrational_entropy_J_per_K_mol_atoms": {"50 K": 0.9, "100 K": 3.9, "200 K": 11.3, "298 K": 17.9, "600 K": 32.7, "1000 K": 44.8}, "isochoric_heat_capacity_J_per_K_mol_atoms": {"50 K": 2.3, "100 K": 6.9, "200 K": 14.5, "298 K": 18.7, "600 K": 23.0, "1000 K": 24.2}, "isochoric_specific_heat_at_298_K_J_per_g_K": 0.382, "mean_on_site_force_constant_N_per_m": {"Sc": 236, "Sn": 405, "Ta": 457, "O": 223}, "rms_displacement_along_one_axis_at_298_K_Å": {"Sc": 0.067, "Sn": 0.057, "Ta": 0.057, "O": 0.074}, "rms_displacement_along_one_axis_at_0_K_Å": {"Sc": 0.041, "Sn": 0.03, "Ta": 0.027, "O": 0.054}, "rms_displacement_by_axis_at_298_K_Å": {"Sc": {"c": 0.057, "perpendicular to c": 0.071}, "Sn": {"c": 0.05, "perpendicular to c": 0.06}, "Ta": {"c": 0.05, "perpendicular to c": 0.06}, "O": {"c": 0.067, "perpendicular to c": 0.077}}}, "ground_state": {"method": "r²SCAN", "program": "dft", "energy_above_hull_meV_per_atom": 36, "magnetic_order": "none"}, "notes_on_the_results": {"notes": ["The optical frequencies at Γ are without the shift of the longitudinal modes, which takes none above the highest.", "The zone's boundary is listed only where a wave doubles the cell. The softest mode there has 52% of its kinetic energy on Ta, 27% on Sn and 13% on O, and moves the atoms mostly perpendicular to c. Ta moves furthest."]}, "run_times": {"this_property": ["r²SCAN single point, 19 runs (18 atoms, 64 k-points): 18 to 58 s each on 4 vCPUs (Intel Xeon), summing to 9.7 min.", "r²SCAN single point, 90 runs: from 16 s (36 atoms, 32 k-points) to 81 s (72 atoms, 16 k-points) on 16 vCPUs (Intel Xeon), summing to 51 min.", "r²SCAN DFPT permittivity and Born charges with their ground state (18 atoms, 75 k-points, further k-points of its own for the field's response): 18 s on 16 vCPUs (Intel Xeon).", "phonopy, phonon spectrum and thermal properties from given force constants (18 atoms): 3 s on 4 vCPUs (AMD EPYC).", "phonopy, phonon density of states from given force constants (18 atoms): 3 s on 4 vCPUs (AMD EPYC).", "phonopy, phonon dispersion from given force constants (18 atoms): 2 s on 4 vCPUs (AMD EPYC).", "Together these used 14 vCPU-hours."]}}